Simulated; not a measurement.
{"fragment": "SiH3", "formula": "SiH3", "face": "PtSi(011)", "about": "Part of a network of reactions for the thermal atomic layer deposition of PtSi on itself. The slab was cut from the crystal at rev-vdW-DF2's lattice (a = 5.657, b = 3.626, c = 5.967 Å), and is 8.2 Å thick, with its lowest 50% of atoms held and Si outermost. In rev-vdW-DF2 it had the lowest surface energy of 37 endings of 9 low-index faces that aren't polar, each in its smallest cell, at chemical potentials midway between those of the film's equilibria with its two neighbouring solids. In rev-vdW-DF2's tests of this slab with Cl, CO and an adatom, a finer k-mesh than the energies' moved an energy of adsorption by up to 0.02 eV (1.4%), and more held layers by 0.11 eV (9.7%), where the percentages are of those energies' mean size.", "method": "Plane-wave PAW DFT. rev-vdW-DF2 made the structures and vibrations, from starts that learned potentials proposed, and r²SCAN+rVV10, optB88-vdW and RPBE are single points on those structures. optB88-vdW is close kin to rev-vdW-DF2, so their agreement shows little, and RPBE has no dispersion, so it binds large fragments too weakly. A star marks what is adsorbed. Each fragment is alone in its cell on a clean face, where a film that grows is crowded and rough. Energies are electronic, with no zero-point energy unless they say so. The slab is Pt48Si48, with its lowest 48 atoms held, in a cell of 1.58 nm² by 25 Å, with a dipole correction. Its k-mesh is 2×2 shifted for structures and 2×2 shifted for energies, which are extrapolated from a Gaussian smearing of 0.2 eV. Each energy had a search for lower electronic states. rev-vdW-DF2's also tested for a magnet, and the other methods have spin only where it found one. Free molecules and solids were relaxed in rev-vdW-DF2 too, in cells and meshes of their own, and each method has one cutoff for them and the slab. Atoms count as bonded within 1.22 times the sum of their covalent radii plus 0.1 Å, and hollows of different stacking aren't told apart. Wavenumbers are with the slab held still, so by the reduced mass the stretch of a bond to one of its atoms is too low, by up to about half where that atom is much the lighter.", "search": "The learned potential PET-MAD relaxed 32 starts, which were made by docking it at random sites. It then tried 16 changes to the lowest. Another learned potential relaxed 96 more starts. DFT relaxed 4 of the proposed structures.", "known_errors": ["Against 9 binding energies of H, O and small molecules on Ru, Rh and Ir, derived from measurements, the mean absolute error was 0.33 eV (29% of the mean size) in rev-vdW-DF2, 0.49 (43%) in r²SCAN+rVV10, 0.33 (29%) in optB88-vdW and 0.29 (25%) in RPBE. In rev-vdW-DF2, all of them were too strong. RPBE's error is mostly that of NH₃ and two alkanes, which it binds too weakly or not at all. In rev-vdW-DF2, 7 differences between them of over 0.2 eV (0.61 on average) were 25% off, and 100% had the right sign. So rev-vdW-DF2 missed our pass mark (0.2 eV and 25%, with differences under 50% off and 85% right in sign). Trends between faces are barely tested. No measured case had a halogen, a precursor or a large ligand, or was on Mo or a compound.", "A random 75 early fragments were searched again, about three times as hard and from another seed. In rev-vdW-DF2 that found a state over 0.1 eV lower (3% of a mean formation energy) in 6 of them, by at most 0.8 eV. The larger ones among them had had about 50 to 65 starts on PET-MAD, where later ones have 112."], "formation_energy_eV": {"reaction": "SiH4(g) → SiH3* + 0.5 H2(g)", "rev-vdW-DF2": -0.9, "r²SCAN+rVV10": -1.05, "optB88-vdW": -0.91, "RPBE": -0.59, "range": "0.46 eV, 53% of their mean size (0.15 eV without RPBE)", "signs": "agree"}, "in_rev-vdW-DF2": {"bonded": "Si to 1 Si", "bonds_to_the_slab_Å": {"Si1–Si(s)": [2.35]}, "own_bonds_Å": {"Si1–H2": 1.49, "Si1–H3": 1.49, "Si1–H4": 1.49}, "bader_charge_e": 0.17, "bader_charges_e": {"Si1": 2.09, "H2": -0.64, "H3": -0.64, "H4": -0.64}, "work_function_eV": {"clean": 5.07, "with_it": 4.97}, "largest_move_of_a_slab_atom_Å": 0.06, "wavenumbers_cm-1": "63 69 113 288 480 485 823 900 905 2137 2154 2163", "structure_Å": "Si1 0.00 0.00 2.21; H2 0.30 1.32 2.85; H3 -1.17 -0.65 2.88; H4 1.19 -0.89 2.30; Si(s) -0.54 0.37 -0.04"}, "run_times": ["a search for a fragment's poses with the learned potential PET-MAD (100 atoms): 115 s on 16 vCPUs (AMD EPYC).", "relaxations with a learned potential, and not DFT (100 atoms): 9 s on one shared H100.", "rev-vdW-DF2 relaxation of a slab, 5 runs (96 to 100 atoms): 43 to 344 s each on 16 vCPUs (AMD EPYC, Intel Xeon).", "rev-vdW-DF2 single point on a slab, with a search for lower electronic states, 3 runs (96 to 100 atoms): 25 to 714 s each on 16 vCPUs (AMD EPYC, Intel Xeon).", "r²SCAN+rVV10 single point on a slab, with a search for lower electronic states, 2 runs (96 to 100 atoms): 137 to 147 s each on 16 vCPUs (AMD EPYC).", "optB88-vdW single point on a slab, with a search for lower electronic states, 2 runs (96 to 100 atoms): 42 to 151 s each on 16 vCPUs (AMD EPYC, Intel Xeon).", "RPBE single point on a slab, with a search for lower electronic states, 2 runs (96 to 100 atoms): 25 to 85 s each on 16 vCPUs (AMD EPYC, Intel Xeon).", "rev-vdW-DF2 force constants of an adsorbate by finite differences in the DFT code (100 atoms): 413 s on 16 vCPUs (AMD EPYC)."]}